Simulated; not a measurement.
{"subject": "Diffusion of one Ge adatom on Rh(110)", "series": ["Adatoms on Rh(110), in which the adatom changes", "Ge adatoms on metals' fcc (110) faces, in which the substrate's metal changes"], "substrate": "The cell has Rh₈₄ and one adatom, in 10.69 × 11.34 Å at 90°, and is 23.5 Å high. It was cut from the fcc crystal (a = 3.780 Å in PBEsol), with close-packed rows along x, and its lowest 36 atoms are held. The clean slab was relaxed in each semilocal method, also from one random shake, which found nothing lower by over 0.02 eV. No other reconstruction was tried, whatever the real face does.", "method": {"PBEsol": "Plane-wave PAW in the DFT code, with a cutoff of 420 eV (the middle of a smooth one), 3 × 3 k-points centred on Γ, Gaussian smearing of 0.15 eV extrapolated to zero, and a dipole correction. Sites and saddles were run without spin, unless a test of each found a lower magnetic state. Each site and saddle is converged to 0.03 eV/Å on DFT's own forces, and each saddle's DFT curvature along its path is negative or nearly zero, unless a doubt says otherwise. Forces had an SCF tolerance of 1e-6 eV an atom, which is looser than the default. Each energy had the default, and the program's search for lower electronic states. In a magnetic slab that search keeps the order of the slab's moments.", "r²SCAN+rVV10": "Converged in the same way at its own lattice constant (+0.2%), with a cutoff of 450 eV. Its points began at PBEsol's, and it had no search of its own for other sites or paths.", "RPBE": "Converged in the same way at its own lattice constant (+1.9%), with a cutoff of 420 eV. Its points began at PBEsol's, and it had no search of its own for other sites or paths.", "search": "The learned potential PET-MAD-S v1.6.0, corrected to this case's 20 PBEsol points, proposed the structures. From 7 unlike places it found 1 site and traced 2 paths between sites, and 2 exchanges with one surface atom, of which DFT followed the lowest if it came within about 0.6 eV of the hops. Every energy here is DFT's, but which sites a saddle joins, and the stability of each point in other directions, rest on that corrected potential.", "left_out": "The energies have no zero-point or thermal part, and no spin–orbit coupling. The cell is neutral, and the surface has no defects but those named."}, "known_errors": ["Against 87 measured barriers on flat faces, mostly of metals, r²SCAN+rVV10's median error is 26% (0.08 eV), more often too high than too low, which misses our mark of 20%. Between cases that share an adatom or a substrate and differ by over 0.1 eV, it has the right order in 169 of 186 pairs, with a mean error of 47% of the mean difference. The measurements have errors too, and those of different laboratories sometimes differ severalfold. On the 67 that all three have, the median errors are 25% in r²SCAN+rVV10, 26% in PBEsol and 19% in RPBE.", "Against 26 measured adsorption energies of metal atoms, nearly all on metals, r²SCAN+rVV10's median error is 26% (0.53 eV; always guessing the measured median gives 15%), and it binds too strongly in 21. That misses our mark of 10%.", "A harder search from other starts, begun on another potential, was made for 24 random cases of this sort. It changed none of 31 barriers by over 0.03 eV, and 2 more had a value in only one of the searches. Rearranged structures are only met by chance, and it met one over 0.1 eV below the usual search's lowest in 1 of those cases. In one its lowest site was 1.6 eV (20%) higher.", "In 15 random cases on flat metals, two more layers with a finer k-mesh and more vacuum changed barriers by a mean of 0.01 eV (2% of their mean size) and at most 0.03 eV, and adsorption energies by a mean of 0.04 eV (1% or less of their mean size) and at most 0.14 eV. In 1 case the larger cell gave no barrier. In one more the two cells' lowest sites were unlike structures, 2.8 eV apart.", "In 11 random cases on flat metals, a wider cell changed barriers by a mean of 0.01 eV (3% of their mean size) and at most 0.07 eV, and adsorption energies by a mean of 0.04 eV (1% of their mean size) and at most 0.11 eV. In one more the two cells' lowest sites were unlike structures, 1.1 eV apart."], "meanings": "An adsorption energy is from the clean slab and the free atom, and is negative where the atom binds. A barrier for hopping is the highest saddle on the lowest route that was found from the adatom's lowest site to a copy of it, less that site's energy. A structure counts as rearranged, and not as a site, if an atom of the slab has left its place, or if the adatom lies over 2 Å below where it would touch the slab from above (by covalent radii). In an exchange the adatom takes a surface atom's place, and that atom becomes the adatom. Its barrier also counts from the lowest site.", "doubts": ["Some of these results are doubtful; see the notes after them."], "energies_eV": {"barrier for hopping, in the easiest direction": {"PBEsol": 0.361, "r²SCAN+rVV10": 0.3, "RPBE": 0.294}, "barrier for hopping, in any other direction": {"PBEsol": 1.267, "r²SCAN+rVV10": 1.192, "RPBE": 1.016}, "barrier for exchange with a surface atom": {"PBEsol": 0.916, "r²SCAN+rVV10": 0.742, "RPBE": 0.745}, "adsorption energy": {"PBEsol": -6.267, "r²SCAN+rVV10": -5.991, "RPBE": -5.14}}, "agreement_between_methods": ["The barrier for hopping spans 0.067 eV among these 3 methods, or 21% of their mean size.", "The adsorption energy spans 1.127 eV among these 3 methods, or 19% of their mean size.", "Of the easiest hop and exchange, the easiest hop is lower in PBEsol, r²SCAN+rVV10 and RPBE.", "They agree on the sign of each energy that more than one of them gives."], "rates_per_second": {"about": "At 25, 100, 250 and 400 °C, for crossing one copy of that saddle from the site that its barrier counts from, by transition-state theory with no tunnelling or recrossing. Every method takes PBEsol's prefactors, which treat the adatom alone, on a held slab, as a quantum harmonic oscillator. The prefactors haven't been checked against measurements, and an error of 0.1 eV in a barrier changes a rate 49-fold at 25 °C and 5.6-fold at 400 °C.", "hopping, in the easiest direction": {"prefactor": "1.8e12, 1.8e12, 1.8e12, 1.8e12 (from vibrations of 2.6, 4.4 and 5.6 THz at the site, and 5.0 and 7.1 THz across the saddle)", "PBEsol": "1.4e6, 2.4e7, 6.0e8, 3.6e9", "r²SCAN+rVV10": "1.5e7, 1.6e8, 2.3e9, 1.0e10", "RPBE": "1.9e7, 1.9e8, 2.7e9, 1.1e10", "fastest_over_slowest": "14, 8, 4.4, 3.2"}, "hopping, in any other direction": {"prefactor": "2.1e12, 2.1e12, 2.1e12, 2.1e12 (from vibrations of 2.6, 4.4 and 5.6 THz at the site, and 4.5 and 6.7 THz across the saddle)", "PBEsol": "8.0e-10, 1.6e-5, 1.3e0, 6.9e2", "r²SCAN+rVV10": "1.5e-8, 1.7e-4, 6.9e0, 2.5e3", "RPBE": "1.4e-5, 4.0e-2, 3.4e2, 5.2e4", "fastest_over_slowest": "1.7e4, 2.5e3, 2.6e2, 76"}, "exchange with a surface atom": {"prefactor": "1.8e12, 1.8e12, 1.8e12, 1.8e12 (assumed to be that for hopping in the easiest direction, so these rates may be tenfold off or more)", "PBEsol": "5.9e-4, 7.7e-1, 2.7e3, 2.5e5", "r²SCAN+rVV10": "5.1e-1, 1.7e2, 1.3e5, 5.1e6", "RPBE": "4.6e-1, 1.6e2, 1.2e5, 4.8e6", "fastest_over_slowest": "8.7e2, 2.2e2, 47, 20"}}, "routes_in_PBEsol": {"barrier for hopping, in the easiest direction": "The route runs along the close-packed rows. On the corrected potential the route has 1 move, of 2.7 Å, and advances by (2.7, 0.0) Å.", "barrier for hopping, in any other direction": "The route runs across the close-packed rows. On the corrected potential the route has 1 move, of 3.8 Å, and advances by (0.0, 3.8) Å.", "barrier for exchange with a surface atom": "On the corrected potential the Rh atom that is pushed out ends 4.4 Å from where the adatom was, across the close-packed rows."}, "sites_and_saddles_in_PBEsol": {"lowest site": {"place": "a hollow of the trough", "nearest_neighbours_A": "1 Rh at 2.44, 4 Rh at 2.56", "height_over_the_clean_slab's_outermost_atom_A": 1.16, "most_displaced_atom_of_the_slab": "Rh, by 0.09 Å", "adatom's_Bader_charge_e": 0.3, "adatom's_Hirshfeld_moment_muB": 0.0, "change_in_the_work_function_eV": 0.05, "atoms_around_the_adatom_A": "Ge 0.00 0.00 0.00; Rh 0.00 0.00 -2.44; Rh 1.34 -1.87 -1.11; Rh 1.34 1.87 -1.11; Rh -1.34 -1.87 -1.11; Rh -1.34 1.88 -1.11; Rh -2.70 0.00 -2.35; Rh 2.70 0.00 -2.36"}, "saddle of the hop in the easiest direction": {"energy_over_the_lowest_site_eV": 0.361, "place": "a long bridge, in the trough", "nearest_neighbours_A": "2 Rh at 2.33, 2 Rh at 2.66", "height_over_the_clean_slab's_outermost_atom_A": 1.14, "most_displaced_atom_of_the_slab": "Rh, by 0.17 Å", "adatom's_Bader_charge_e": 0.39, "adatom's_Hirshfeld_moment_muB": 0.0, "change_in_the_work_function_eV": 0.0, "adatom's_rough_share_of_the_motion_along_the_path": 0.97, "atoms_around_the_adatom_A": "Ge 0.00 0.00 0.00; Rh 0.00 -2.05 -1.09; Rh 0.00 2.05 -1.09; Rh 1.34 0.00 -2.29; Rh -1.34 0.00 -2.29; Rh 2.70 -1.93 -1.12; Rh 2.70 1.93 -1.12; Rh -2.70 -1.93 -1.12; Rh -2.70 1.93 -1.12; Rh 0.00 1.89 -3.71; Rh 0.00 -1.89 -3.71"}, "saddle of the hop in another direction": {"energy_over_the_lowest_site_eV": 1.267, "place": "a short bridge, on a row", "nearest_neighbours_A": "2 Rh at 2.31", "height_over_the_clean_slab's_outermost_atom_A": 1.86, "most_displaced_atom_of_the_slab": "Rh, by 0.12 Å", "adatom's_Bader_charge_e": 0.39, "adatom's_Hirshfeld_moment_muB": 0.0, "change_in_the_work_function_eV": -0.05, "adatom's_rough_share_of_the_motion_along_the_path": 1.0, "atoms_around_the_adatom_A": "Ge 0.00 0.00 0.00; Rh -1.44 0.03 -1.81; Rh 1.44 0.03 -1.81; Rh 0.00 -1.86 -3.05; Rh 0.00 1.91 -3.05; Rh -1.33 -3.75 -1.86; Rh 1.33 -3.75 -1.86; Rh -1.33 3.80 -1.86; Rh 1.33 3.80 -1.86; Rh -4.03 0.03 -1.87; Rh 4.03 0.03 -1.87"}, "saddle of the exchange": {"energy_over_the_lowest_site_eV": 0.916, "nearest_neighbours_A": "1 Rh at 2.34, 1 Rh at 2.41, 1 Rh at 2.47, 1 Rh at 2.75", "height_over_the_clean_slab's_outermost_atom_A": 0.54, "most_displaced_atom_of_the_slab": "Rh, by 1.64 Å, with its neighbours 1 Ge at 2.34, 1 Rh at 2.48, 1 Rh at 2.62, 1 Rh at 2.70, 1 Rh at 2.73 Å", "adatom's_Bader_charge_e": 0.4, "adatom's_Hirshfeld_moment_muB": 0.0, "change_in_the_work_function_eV": -0.02, "adatom's_rough_share_of_the_motion_along_the_path": 0.49, "atoms_around_the_adatom_A": "Ge 0.00 0.00 0.00; Rh 0.47 -2.27 0.35; Rh -1.27 0.96 -1.80; Rh 1.47 0.93 -1.75; Rh -2.54 -0.92 -0.50; Rh 0.11 2.79 -0.50; Rh 2.73 -0.99 -0.50; Rh 0.12 -0.93 -3.11; Rh -1.18 -2.79 -1.72; Rh 1.48 -2.84 -1.84; Rh -2.58 2.85 -0.53; Rh 2.79 2.85 -0.53; Rh -2.55 -0.94 -3.10"}, "end of the exchange": {"energy_over_the_lowest_site_eV": 0.6, "nearest_neighbours_A": "1 Rh at 2.43, 2 Rh at 2.58, 1 Rh at 2.59, 1 Rh at 2.62, 1 Rh at 2.65, 1 Rh at 2.75, 1 Rh at 2.87", "height_over_the_clean_slab's_outermost_atom_A": 0.07, "most_displaced_atom_of_the_slab": "Rh, by 2.40 Å, with its neighbours 1 Ge at 2.43, 2 Rh at 2.50, 1 Rh at 2.67, 1 Rh at 2.75 Å", "place": "in the place of the atom that it pushed out", "adatom's_Bader_charge_e": 0.43, "adatom's_Hirshfeld_moment_muB": 0.0, "change_in_the_work_function_eV": -0.08, "atoms_around_the_adatom_A": "Ge 0.00 0.00 0.00; Rh 1.35 -1.68 1.13; Rh -1.22 1.88 -1.26; Rh -2.58 0.00 -0.04; Rh -1.23 -1.88 -1.29; Rh 1.45 1.83 -1.21; Rh 0.12 -0.01 -2.65; Rh 1.46 -1.89 -1.36; Rh 2.87 -0.06 -0.02; Rh -2.56 0.00 -2.64; Rh 0.13 -3.75 -0.05; Rh 0.12 3.80 -0.07; Rh 2.80 0.01 -2.66"}}, "clean_surface": {"work_function_eV": {"PBEsol": 4.78, "r²SCAN+rVV10": 4.71, "RPBE": 4.5}, "top_layer's_d_band_centre_from_the_Fermi_level_eV": {"PBEsol": {"Rh": -1.75}}, "largest_Hirshfeld_moment_of_an_atom_muB": {"PBEsol": 0.0, "r²SCAN+rVV10": 0.97, "RPBE": 0.0}}, "free_atom": {"moment_muB": {"PBEsol": 2.0, "r²SCAN+rVV10": 2.0, "RPBE": 2.0}}, "notes_on_the_results": {"doubts": ["The clean slab is magnetic in r²SCAN+rVV10 (up to 0.97 μB on an atom), but not in PBEsol and RPBE. That magnetism may be an error of the functional, which its values then carry."]}, "run_times": ["r²SCAN+rVV10 relaxation of a bulk metal in the DFT code (1 atoms): 9 s on 8 vCPUs (AMD EPYC).", "r²SCAN+rVV10 relaxation of a clean slab (84 atoms): 2,043 s on 16 vCPUs (AMD EPYC).", "PBEsol relaxation of a bulk metal in the DFT code (1 atoms): 8 s on 8 vCPUs (AMD EPYC).", "PBEsol relaxation of a clean slab, 2 runs (84 atoms): 88 to 456 s each on 16 vCPUs (AMD EPYC).", "search for sites and paths on the learned potential PET-MAD-S v1.6.0 (85 atoms): 220 s on 8 vCPUs (AMD EPYC).", "PBEsol single points that steer the search in the DFT code, 2 runs (85 atoms): 15 to 25 s each on one H100.", "search for sites and paths on the learned potential PET-MAD-S v1.6.0, corrected to the DFT points so far, 2 runs (85 atoms): 233 to 271 s each on 8 vCPUs (Intel Xeon).", "PBEsol points that settle a minimum, and its search for lower states, in the DFT code, 2 runs (85 atoms): 34 to 40 s each on one H100.", "PBEsol points that settle a saddle, and its search for lower states, in the DFT code, 3 runs (85 atoms): 53 to 58 s each on one H100.", "PBEsol single point of a clean slab, with the search for lower states, in the DFT code (84 atoms): 378 s on 16 vCPUs (AMD EPYC).", "PBEsol states of a free atom in the DFT code (1 atoms): 44 s on 8 vCPUs (Intel Xeon).", "PBEsol single points for the adatom's vibrations in the DFT code, 3 runs (85 atoms): 21 to 29 s each on one H100.", "r²SCAN+rVV10 single point of a clean slab, with the search for lower states, in the DFT code (84 atoms): 506 s on 16 vCPUs (AMD EPYC).", "r²SCAN+rVV10 states of a free atom in the DFT code (1 atoms): 199 s on 8 vCPUs (Intel Xeon).", "r²SCAN+rVV10 points that settle a minimum, and its search for lower states, in the DFT code (85 atoms): 59 s on one H100.", "r²SCAN+rVV10 points that settle a saddle, and its search for lower states, in the DFT code, 3 runs (85 atoms): 56 to 73 s each on one H100.", "RPBE relaxation of a bulk metal in the DFT code (1 atoms): 8 s on 8 vCPUs (AMD EPYC).", "RPBE relaxation of a clean slab, 2 runs (84 atoms): 84 to 387 s each on 16 vCPUs (AMD EPYC).", "RPBE single point of a clean slab, with the search for lower states, in the DFT code (84 atoms): 395 s on 16 vCPUs (AMD EPYC).", "RPBE states of a free atom in the DFT code (1 atoms): 73 s on 8 vCPUs (AMD EPYC 9755).", "RPBE points that settle a minimum, and its search for lower states, in the DFT code (85 atoms): 54 s on one H100.", "RPBE points that settle a saddle, and its search for lower states, in the DFT code, 3 runs (85 atoms): 36 to 50 s each on one H100."]}